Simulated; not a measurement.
{"formula": "Ba3MnSb2O9", "space_group": "C2/c", "property": "surface energy and band edges", "of": {"face": "(0 2 1)", "termination": "BaO, with half a plane of Mn at 0.36 Å and Ba2O6 at 1.62 Å beneath it as cut"}, "method": {"name": "r²SCAN+U (U = 1.7 eV on Mn) on a slab", "program": "dft", "known_error": "Magnets with a gap are untested, and on ten faces of other crystals ionisation energies were on average 0.8 eV too low in r²SCAN and 0.4 eV off in HSE06, and up to 1.7 and 1.1 too low. No slab in those tests had a U."}, "notes": ["The slab was started in the crystal's magnetic order, and no other was tried at the face.", "The band edges are the crystal's own, and leave out the face's states in the gap.", "The moments are sizes, for each element's outermost atoms, however deep those lie. Each is within a sphere whose radius is about 0.4 of its atom's shortest bond, so a change in that bond at the face changes the value by that alone.", "The cut isn't flat, but goes round some atoms.", "The cut breaks 28.4 Ba–O (2.90 to 3.18 Å) and 5.5 Mn–O (2.15 to 2.16 Å) bonds per nm², for the two new faces together.", "With a U, the d or f electrons at a face may have several states, and no other was sought.", "The slab is bare and stoichiometric. A learned potential (PET-OMat) chose its cut and starting positions, from which r²SCAN+U relaxed it, with its middle held. A reconstruction may have been missed.", "The values leave out spin–orbit coupling.", "The remaining notes are on the crystal's structure and ground state.", "In our tests on oxides of divalent Mn or Ni, the gap in r²SCAN with a U was mostly too narrow, by up to 1.8 eV.", "r²SCAN+U can choose the wrong magnetic order, or give one to a crystal that really has none."], "caution": "The crystal's structure or ground state is in some doubt; see the notes after the results.", "values": {"surface_energy_J_per_m2": 0.98, "ionisation_energy_eV": 3.37, "electron_affinity_eV": 1.11, "gap_at_face_eV": 0.8, "filled_surface_states_above_valence_top_eV": 0.25, "empty_surface_states_below_conduction_bottom_eV": 1.21, "tensile_surface_stress_averaged_over_directions_N_per_m": 0.7, "outer_atoms_move_out_from_slab_middle_A": {"O": 0.06, "Ba": -0.27}, "moment_within_spheres_of_topmost_atoms_μB": {"Mn": 3.8}, "their_moment_within_spheres_in_the_crystal_μB": {"Mn": 4.21}}, "structure": {"cell": {"a": 5.917, "b": 10.242, "c": 14.63, "beta": 90.76}, "sites": [["Ba", "4e", 0, 0.0014, 0.25], ["Ba", "8f", 0.0052, 0.333, 0.5889], ["Mn", "4a", 0, 0, 0], ["Sb", "8f", 0.0087, 0.3337, 0.1526], ["O", "4e", 0, 0.4813, 0.25], ["O", "8f", 0.0188, 0.171, 0.0858], ["O", "8f", 0.2245, 0.4144, 0.4219], ["O", "8f", 0.2209, 0.2602, 0.2555], ["O", "8f", 0.2382, 0.0855, 0.9076]], "relaxed_in": "r²SCAN+U (U = 1.7 eV on Mn)", "starting_structure": "a calculated one from the Materials Project", "slab": {"atoms": 300, "thickness_A": 24.2, "surface_cell": {"a": 5.92, "b": 31.0, "gamma": 90.7}}}, "ground_state": {"method": "r²SCAN+U", "program": "dft", "energy_above_hull_meV_per_atom": 0, "magnetic_order": "antiferromagnetic"}, "notes_on_the_results": {"notes": ["A calculation of the band edges in HSE06 failed.", "The remaining notes are on the crystal's structure and ground state.", "A non-collinear magnetic order, of which none was calculated, is likely to be lower."]}, "run_times": {"this_property": ["The learned potential PET-OMat, first guess at the structure, which DFT may not use (60 atoms): 11 s on 4 vCPUs (AMD EPYC).", "The learned potential PET-OMat, screening and relaxations of candidate slabs, 7 runs: from 10 s (at most 96 atoms) to 24 min (at most 200 atoms, 12 faces) on 16 vCPUs (AMD EPYC), summing to 45 min.", "r²SCAN+U relaxation in a fixed cell, 4 runs (spin-polarised, cell with vacuum): from 97 s (60 atoms, 6 k-points, 6 steps) to 9.5 min (180 atoms, 3 k-points, 9 steps) on 16 vCPUs (AMD EPYC), summing to 25 min.", "r²SCAN+U relaxation in a fixed cell, 2 runs (4 k-points, spin-polarised, cell with vacuum): 8.8 min (240 atoms, 6 steps) and 16 min (300 atoms, 7 steps) on 32 vCPUs (AMD EPYC).", "r²SCAN+U single point, 11 runs (spin-polarised): from 27 s (60 atoms, 20 k-points) to 8.3 min (240 atoms, 4 k-points, cell with vacuum) on 16 vCPUs (AMD EPYC), summing to 32 min.", "r²SCAN+U single point (300 atoms, 5 k-points, spin-polarised, cell with vacuum): 13 min on 32 vCPUs (AMD EPYC).", "r²SCAN+U single point with band energies (300 atoms, 5 k-points, bands at 14 k-points, spin-polarised, cell with vacuum): 34 min on 32 vCPUs (AMD EPYC).", "r²SCAN+U single point with band energies, 3 runs (spin-polarised): from 17 s (60 atoms, 8 k-points, bands at 1 k-point) to 36 min (240 atoms, 4 k-points, bands at 14 k-points, cell with vacuum) on 16 vCPUs (AMD EPYC), summing to 46 min.", "HSE06 single point with band energies (60 atoms, 6 k-points, bands at 1 k-point, spin-polarised): 52 s on 32 vCPUs (AMD EPYC).", "HSE06 single point, out of memory (180 atoms, 3 k-points, spin-polarised, cell with vacuum): 41 s on 16 vCPUs (AMD EPYC).", "HSE06 single point, 2 runs (spin-polarised, cell with vacuum): 6.0 min (60 atoms, 6 k-points) and 19 min (180 atoms, 2 k-points) on 16 vCPUs (AMD EPYC).", "Together these used 85 vCPU-hours.", "These runs were for 3 cuts of its faces together."]}}